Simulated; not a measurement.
{"material": "amorphous SiO₂/largely crystalline HfO₂ with an oxide layer of 50% Mo and 50% Ta", "family": "dipole layers between amorphous silica and largely crystalline hafnia", "design": {"dopant": "Mo", "codopant": "Ta", "share": 50}, "added_cations_1e14_per_cm2": {"Mo": 3.63, "Ta": 3.63}, "method": "Learned potentials made this structure. NEP89 quenched the two films, and PET-MAD relaxed them, and then, with every mass set to 25 u, melted the middle of the stack at 5000 K, held it at 3200 K for 4.5 ps, cooled it to 1400 K in 9 ps and then to 100 K, and relaxed it. r²SCAN at 500 eV (PAW, Γ point, dipole correction) then relaxed it for up to 12 steps, towards 0.12 eV/Å. Atoms tagged 0 stayed where the potentials put them, and those tagged 2 moved as one body. The undoped stacks' and crystalline oxides' values were calculated beforehand in the DFT code, with the same PAW files. A threshold shift is the vacuum step of a blank, which is the same stack with a layer of HfO₂, less this stack's.", "check_against_measurements": "This method missed its check: for six elements, differences between mean shifts were 0.32 V off, where 0.25 was allowed and predicting no change gives 0.44. That supports a large change's direction, and not its size. The other quantities are unchecked. No measured shift was compared for Mo.", "limits": "There is no silicon channel, gate metal or fixed charge, and the layer was put at the interface by hand. The potentials have no explicit long-range electrostatics. PET-MAD's energies favour large dipoles more than r²SCAN's do, so it probably exaggerates differences between layers. The slab's free faces can set its gap. The melt's height is fixed by an assumed volume for each oxide, which the added thickness mostly repeats.", "note": "This is one small glass. Its step scatters from glass to glass by 0.6 to 1.2 V, depending on the layer, so only the mean of many is a prediction. A state's shares are as the DFT code divides it among the atoms, and another division would give other shares.", "zero_of_the_shifts": "The blank only adds HfO₂ to HfO₂, which should shift nothing, yet its vacuum step lies 0.26 ± 0.05 V from that of the stack with no layer, for an unknown cause. So the zero of these shifts is unsure by about that much, and those from the blank were mostly more negative than the measured ones.", "threshold_shift_of_all_cells_V": {"mean": -0.344, "standard_error": 0.074, "cells": 125, "mean_from_the_stack_with_no_layer": -0.078}, "r2SCAN": {"vacuum_step_hafnia_less_silica_eV": -0.373, "slab_gap_eV": 1.471, "highest_filled_state_shares": {"O": 0.95, "Si": 0.0, "Hf": 0.05, "Ta": 0.0, "Mo": 0.0}, "lowest_empty_state_shares": {"O": 0.37, "Si": 0.0, "Hf": 0.03, "Ta": 0.01, "Mo": 0.59}, "threshold_shift_V": -1.022, "largest_force_left_eV_per_angstrom": 1.243, "dopants": {"Mo": {"effective_coordination_number": 4.16, "oxygen_bond_angstrom": 1.806, "share_of_its_oxygens_on_Si": 0.18, "share_of_its_oxygens_on_Hf": 0.41}, "Ta": {"effective_coordination_number": 4.7, "oxygen_bond_angstrom": 1.911, "share_of_its_oxygens_on_Si": 0.29, "share_of_its_oxygens_on_Hf": 0.47}}, "Si_O_Si_bridges": 44, "oxygens_on_one_Si": 8, "O_O_bonds": 0}, "structure_from_the_learned_potentials": {"cell_angstrom": [10.5, 10.5, 30.0], "elements": "O O Si O Si O O O O O Si Si O O O O O O O Si O O Si O O O O O Si O O O O Si O Si O Si O O Si O O O Si O O O Si O Si Si Si Si Si O O O O O O O O O Si Si Si Si O Si O Si O O O Hf O O O O O O O Hf Hf O O O O O Hf Hf O O O O O O Hf Hf O O Hf O Hf O O Hf Hf O Hf Hf O O Hf O Hf O O Hf O O O O O O Hf O Hf O O Hf O O O Hf O Hf Hf O O Hf Hf O O O O Ta O O Mo O O O O O O Ta O O Mo O O Ta Ta O O O O Mo O O Mo O", "tags": "111011001000011111000100110010101011101010011011010000000011000001111111212212121112222111212211112111111221122112221222212122221122111211222112111111111111111111111111111111", "positions_angstrom": [[2.504, 3.508, 11.983], [10.376, 4.739, 9.558], [2.084, 0.634, 9.404], [2.556, 7.418, 8.595], [1.42, 3.206, 13.153], [7.271, 1.622, 13.559], [2.048, 0.667, 7.768], [3.734, 3.728, 5.834], [1.737, 9.563, 9.706], [0.396, 8.59, 7.55], [4.088, 7.032, 8.244], [5.14, 9.681, 6.715], [4.251, 5.845, 7.157], [5.196, 2.558, 12.061], [4.898, 0.02, 11.717], [1.484, 5.782, 11.469], [0.192, 7.365, 9.874], [2.976, 8.585, 14.499], [7.866, 5.01, 7.445], [4.957, 4.532, 6.518], [5.914, 10.472, 7.917], [8.223, 10.497, 9.221], [1.022, 4.642, 8.408], [4.654, 8.32, 7.454], [6.232, 1.518, 10.036], [6.304, 8.935, 10.053], [7.579, 8.41, 7.746], [7.849, 2.363, 8.184], [10.205, 1.668, 11.246], [9.134, 9.117, 5.673], [1.865, 1.868, 14.029], [1.551, 3.405, 7.496], [6.752, 4.431, 9.765], [1.189, 8.236, 8.898], [9.221, 7.311, 19.466], [0.044, 5.948, 10.688], [10.473, 8.497, 16.231], [7.139, 3.821, 8.264], [4.297, 5.039, 11.096], [9.204, 5.132, 5.302], [2.696, 4.774, 10.973], [6.347, 9.361, 5.64], [3.873, 10.435, 6.042], [2.394, 4.71, 9.363], [5.909, 9.28, 11.567], [7.524, 7.031, 5.559], [6.651, 6.234, 11.528], [0.859, 1.452, 10.13], [2.306, 0.413, 6.184], [3.489, 1.302, 10.022], [7.704, 5.474, 5.896], [7.001, 9.549, 8.74], [0.225, 5.644, 5.69], [2.143, 3.384, 5.954], [7.676, 8.526, 6.12], [5.615, 3.677, 7.735], [6.231, 4.824, 5.49], [2.024, 1.841, 5.451], [5.135, 6.652, 9.397], [8.798, 2.152, 10.607], [0.423, 7.21, 5.234], [0.58, 5.734, 7.283], [1.295, 9.807, 5.518], [1.266, 4.502, 5.125], [0.193, 8.676, 5.958], [5.7, 5.532, 10.414], [7.835, 5.637, 12.459], [7.772, 1.508, 9.556], [9.255, 5.743, 11.647], [6.269, 2.908, 13.252], [7.284, 4.156, 12.915], [4.876, 1.422, 10.926], [9.168, 6.794, 23.04], [0.058, 0.379, 17.21], [7.419, 9.547, 24.814], [5.671, 8.258, 24.434], [3.92, 8.235, 20.545], [2.173, 4.274, 22.85], [1.874, 7.999, 18.628], [3.923, 1.864, 24.873], [7.493, 0.069, 21.215], [5.331, 3.2, 14.56], [3.924, 5.464, 21.273], [9.175, 3.015, 24.438], [0.42, 0.43, 23.34], [5.677, 4.266, 22.854], [0.424, 1.864, 24.867], [1.03, 2.726, 16.475], [0.313, 0.228, 20.992], [6.811, 3.07, 16.828], [9.169, 8.259, 24.433], [9.137, 9.047, 20.828], [3.916, 9.548, 24.808], [7.42, 7.106, 24.861], [2.515, 5.52, 19.217], [9.105, 9.86, 18.921], [2.287, 0.172, 19.076], [7.334, 8.097, 20.989], [7.42, 5.675, 23.334], [6.009, 7.438, 16.779], [8.158, 5.008, 18.517], [5.48, 5.476, 19.216], [5.815, 9.552, 20.687], [3.905, 0.201, 21.215], [2.216, 9.367, 20.689], [3.918, 7.108, 24.86], [3.92, 4.304, 24.806], [2.271, 4.202, 20.735], [3.946, 1.4, 19.292], [0.416, 9.55, 24.805], [3.919, 5.677, 23.334], [7.377, 6.533, 19.653], [3.978, 2.924, 20.628], [7.425, 1.862, 24.875], [3.921, 0.43, 23.346], [0.422, 4.305, 24.802], [3.972, 6.874, 19.13], [5.674, 9.517, 22.856], [2.171, 6.797, 23.036], [5.675, 3.012, 24.441], [2.173, 1.544, 23.052], [7.883, 0.264, 16.623], [5.67, 6.791, 23.044], [0.584, 8.175, 20.881], [2.168, 9.52, 22.85], [9.173, 4.269, 22.851], [2.174, 3.016, 24.436], [5.674, 1.541, 23.059], [2.11, 8.461, 16.625], [5.721, 5.535, 16.497], [9.171, 1.545, 23.054], [7.422, 0.427, 23.347], [0.614, 5.385, 21.055], [6.579, 2.827, 19.776], [0.476, 5.264, 17.762], [2.17, 8.26, 24.43], [6.02, 7.872, 18.792], [5.546, 4.224, 20.817], [0.42, 5.679, 23.328], [7.425, 4.303, 24.809], [9.165, 9.52, 22.854], [0.387, 1.18, 19.193], [0.567, 6.516, 19.401], [0.421, 7.109, 24.856], [4.023, 7.782, 17.21], [4.347, 2.519, 17.637], [1.131, 4.339, 14.243], [1.332, 4.944, 16.121], [5.719, 8.244, 14.954], [8.637, 9.209, 14.62], [9.514, 7.367, 14.724], [7.258, 9.612, 12.394], [0.173, 7.54, 13.536], [5.432, 0.174, 19.109], [4.947, 8.096, 12.161], [7.236, 5.372, 21.225], [9.904, 5.861, 15.517], [8.478, 0.152, 13.452], [0.073, 2.796, 12.334], [1.882, 6.682, 15.866], [8.995, 9.608, 17.121], [9.296, 2.268, 18.728], [4.105, 6.074, 13.977], [4.987, 3.756, 16.342], [7.754, 3.23, 18.415], [3.167, 4.399, 16.268], [9.79, 0.314, 12.096], [9.925, 0.98, 14.707], [2.218, 10.491, 16.013], [0.989, 1.226, 15.577], [7.994, 8.012, 16.888], [8.025, 6.618, 13.758], [4.365, 7.733, 13.873], [1.532, 2.676, 19.669]]}, "structure_after_r2SCAN": {"cell_angstrom": [10.5, 10.5, 30.0], "elements": "O O Si O Si O O O O O Si Si O O O O O O O Si O O Si O O O O O Si O O O O Si O Si O Si O O Si O O O Si O O O Si O Si Si Si Si Si O O O O O O O O O Si Si Si Si O Si O Si O O O Hf O O O O O O O Hf Hf O O O O O Hf Hf O O O O O O Hf Hf O O Hf O Hf O O Hf Hf O Hf Hf O O Hf O Hf O O Hf O O O O O O Hf O Hf O O Hf O O O Hf O Hf Hf O O Hf Hf O O O O Ta O O Mo O O O O O O Ta O O Mo O O Ta Ta O O O O Mo O O Mo O", "tags": "111011001000011111000100110010101011101010011011010000000011000001111111212212121112222111212211112111111221122112221222212122221122111211222112111111111111111111111111111111", "positions_angstrom": [[2.576, 3.282, 11.651], [10.395, 4.688, 9.562], [2.106, 0.602, 9.4], [2.556, 7.418, 8.595], [1.63, 2.882, 12.899], [7.344, 1.535, 13.493], [2.048, 0.667, 7.768], [3.734, 3.728, 5.834], [1.74, 9.542, 9.711], [0.396, 8.59, 7.55], [4.088, 7.032, 8.244], [5.14, 9.681, 6.715], [4.251, 5.845, 7.157], [5.225, 2.524, 12.094], [4.988, 0.0, 11.78], [1.504, 5.64, 11.479], [0.239, 7.311, 9.887], [2.801, 8.251, 14.349], [7.866, 5.01, 7.445], [4.957, 4.532, 6.518], [5.914, 10.472, 7.917], [8.224, 10.506, 9.201], [1.022, 4.642, 8.408], [4.654, 8.32, 7.454], [6.228, 1.508, 10.035], [6.338, 8.934, 10.063], [7.579, 8.41, 7.746], [7.849, 2.363, 8.184], [10.188, 1.588, 11.174], [9.134, 9.117, 5.673], [2.054, 1.444, 13.602], [1.551, 3.405, 7.496], [6.765, 4.429, 9.759], [1.189, 8.236, 8.898], [9.19, 6.499, 18.938], [0.065, 5.891, 10.706], [10.557, 7.945, 16.063], [7.139, 3.821, 8.264], [4.309, 5.011, 11.057], [9.204, 5.132, 5.302], [2.727, 4.707, 10.882], [6.347, 9.361, 5.64], [3.873, 10.435, 6.042], [2.426, 4.78, 9.282], [5.925, 9.203, 11.594], [7.524, 7.031, 5.559], [6.652, 6.197, 11.546], [0.847, 1.41, 10.057], [2.306, 0.413, 6.184], [3.522, 1.199, 10.04], [7.704, 5.474, 5.896], [7.001, 9.549, 8.74], [0.225, 5.644, 5.69], [2.143, 3.384, 5.954], [7.676, 8.526, 6.12], [5.615, 3.677, 7.735], [6.231, 4.824, 5.49], [2.024, 1.841, 5.451], [5.153, 6.649, 9.386], [8.8, 2.163, 10.58], [0.423, 7.21, 5.234], [0.58, 5.734, 7.283], [1.295, 9.807, 5.518], [1.266, 4.502, 5.125], [0.193, 8.676, 5.958], [5.713, 5.526, 10.406], [7.839, 5.578, 12.464], [7.762, 1.509, 9.552], [9.252, 5.663, 11.626], [6.311, 2.834, 13.293], [7.301, 4.099, 12.931], [4.901, 1.382, 10.966], [9.222, 5.741, 22.56], [0.157, -0.139, 16.696], [7.473, 8.493, 24.334], [5.726, 7.204, 23.954], [3.946, 7.139, 20.163], [2.227, 3.221, 22.37], [1.935, 6.994, 18.449], [3.977, 0.811, 24.393], [7.518, -0.973, 20.685], [5.412, 3.06, 14.627], [4.027, 4.428, 20.742], [9.229, 1.962, 23.958], [0.474, -0.623, 22.86], [5.731, 3.212, 22.374], [0.478, 0.811, 24.387], [1.454, 2.299, 16.147], [0.56, -0.768, 20.586], [7.08, 2.668, 16.579], [9.224, 7.205, 23.953], [9.116, 8.097, 20.358], [3.97, 8.495, 24.328], [7.474, 6.053, 24.381], [2.455, 4.542, 18.843], [9.448, 9.162, 18.553], [2.348, -1.011, 18.357], [7.39, 7.069, 20.588], [7.474, 4.622, 22.854], [6.001, 7.178, 16.507], [8.539, 4.017, 18.508], [5.464, 4.28, 18.497], [5.798, 8.496, 20.185], [3.889, -0.842, 20.674], [2.219, 8.272, 20.251], [3.972, 6.055, 24.38], [3.975, 3.25, 24.326], [2.378, 3.179, 20.286], [3.97, 0.458, 18.823], [0.47, 8.496, 24.325], [3.973, 4.624, 22.854], [7.408, 5.586, 19.189], [4.123, 1.856, 20.278], [7.479, 0.809, 24.395], [3.975, -0.623, 22.866], [0.476, 3.252, 24.322], [3.924, 5.879, 18.656], [5.728, 8.463, 22.376], [2.225, 5.743, 22.556], [5.729, 1.959, 23.961], [2.228, 0.491, 22.572], [7.923, 0.133, 16.699], [5.724, 5.737, 22.564], [0.534, 7.134, 20.542], [2.222, 8.467, 22.37], [9.227, 3.216, 22.371], [2.228, 1.963, 23.956], [5.728, 0.488, 22.579], [2.2, 8.169, 16.63], [6.072, 5.313, 16.227], [9.225, 0.491, 22.574], [7.476, -0.626, 22.867], [0.637, 4.268, 20.614], [6.86, 1.825, 19.427], [0.423, 4.595, 17.276], [2.224, 7.207, 23.95], [5.964, 6.932, 18.57], [5.638, 3.165, 20.318], [0.474, 4.626, 22.848], [7.479, 3.249, 24.329], [9.219, 8.466, 22.374], [0.573, 0.183, 18.79], [0.502, 5.546, 19.079], [0.475, 6.056, 24.376], [4.032, 7.357, 17.022], [4.55, 1.862, 17.421], [1.637, 3.976, 14.048], [1.661, 4.578, 15.884], [5.593, 8.179, 14.774], [8.859, 9.188, 14.688], [9.745, 7.095, 14.525], [7.268, 9.42, 12.481], [0.218, 7.52, 13.208], [5.427, -0.84, 18.593], [4.847, 8.042, 12.02], [7.186, 4.441, 20.743], [10.219, 5.481, 14.945], [8.541, 0.068, 13.403], [0.15, 2.674, 12.266], [2.017, 6.339, 15.816], [9.01, 9.281, 16.749], [9.688, 1.512, 18.537], [4.16, 5.89, 13.835], [5.276, 3.423, 16.514], [8.068, 2.308, 18.134], [3.49, 4.218, 16.439], [9.741, 0.196, 11.939], [10.028, 0.962, 14.459], [2.42, 10.173, 15.773], [1.224, 0.877, 15.21], [7.952, 7.79, 16.672], [8.056, 6.585, 13.743], [4.273, 7.568, 13.721], [1.941, 1.532, 19.158]]}, "run_times": ["melt and quench of 2 cells with the learned potential PET-MAD, 64 runs (174 atoms): 3,138 to 5,772 s each on 4 vCPUs (AMD EPYC, Intel Xeon).", "r²SCAN relaxation, 128 runs (174 atoms): 139 to 947 s each on 16 vCPUs (AMD EPYC, Intel Xeon).", "HSE06 single point, 4 runs (174 atoms): 534 to 1,585 s each on 16 vCPUs (AMD EPYC, Intel Xeon)."]}